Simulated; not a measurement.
{"formula": "Zr9Co7In14", "space_group": "Fm-3m", "property": "relaxed structure and formation energy", "method": {"name": "r²SCAN", "program": "dft", "known_error": "On magnetic metals in our tests, it missed measured formation enthalpies by 0.08 eV per atom and volumes by 2% on average. Its competing phases and elements may have used one too. Put on one zero, their energies agreed within 0.13 meV per atom in nine of ten, but about one magnetic run in fifty ended in another state."}, "notes": ["A learned potential took the relaxation's first steps, and DFT finished it. No distortion of lower symmetry was looked for, except any that an order of spins or orbitals brings, so the crystal may be unstable against one.", "The hull is built from a list of measured and predicted phases of these elements, in the same method. Most of those were relaxed by a learned potential and then loosely by DFT, which in a few left the potential's cell as it was.", "In our tests the cohesive energies of 22 transition metals missed by 0.4 eV per atom on average, and a compound carries its elements' errors in proportion.", "The states at the Fermi level are averaged over about 0.1 eV.", "A label such as Zr1 counts that element's sites, in the structure's order.", "The formation energy is relative to ω-Zr (lower in r²SCAN than its usual form), ferromagnetic fcc Co (lower in r²SCAN than its usual form) and tetragonal In.", "Our list of phases has no other structure of this formula, so none was compared.", "r²SCAN puts the magnetic metals Cr, Fe and Co too low in energy beside many of their compounds, so one that has been made can seem unstable, most of all where that element is among its competing phases. In our tests, the formation energies of CoSb, Co₂P, Zr₂Co, HfCo₂, FeGe, FeSi and Cr₃Si lay about 0.1 to 0.2 eV per atom above measured ones, but those of Pt's alloys with Cr or Fe (CrPt₃, FePt, FePt₃ and Fe₃Pt) lay about as far below.", "r²SCAN can give a metal moments that are too large, or that the real one lacks, and can choose the wrong order."], "values": {"formation_energy_eV_per_atom": -0.341, "energy_above_hull_meV_per_atom": 17, "cohesive_energy_eV_per_atom": 4.27, "band_gap_eV": 0.0, "states_at_fermi_level_per_eV_per_atom": 0.26, "unenhanced_sommerfeld_coefficient_mJ_per_K2_per_mol_of_atoms": 0.61, "density_g_per_cm3": 8.06, "volume_Å3_per_atom": 19.51, "magnetic_order": "ferromagnetic", "kind_of_order_is_decided_in_this_method": true, "net_moment_μB_per_formula_unit": 2.68, "dimensions_of_bonding": 3, "is_polar": false, "nearest_neighbours_Å": {"Zr–Co": 2.64, "Co–In": 2.67, "Zr–In": 2.97}, "neighbours": {"Zr1": "12 In at 3.21 Å", "Zr2": "4 Co (3 at 2.64 and 1 at 2.78 Å), 7 In (1 at 2.97 and 6 at 3.27 Å) and 3 Zr at 3.21 Å", "Co1": "8 Zr at 2.78 Å and 6 Co at 2.95 Å", "Co2": "4 Zr at 2.64 Å, 4 In at 2.67 Å and 1 Co at 2.95 Å", "In1": "4 Zr at 2.97 Å and 12 In at 3.64 Å", "In2": "2 Co at 2.67 Å (154° apart), 7 In (1 at 2.98, 4 at 3.21 and 2 at 3.64 Å) and 5 Zr (1 at 3.21 and 4 at 3.27 Å)"}, "lowest_mixture_of_other_formulas": [{"formula": "ZrIn2", "space_group": "I4_1/amd", "share_of_atoms": 0.475, "formation_energy_eV_per_atom": -0.4, "structure_is_from": "the Materials Project"}, {"formula": "Co2ZrIn", "space_group": "Fm-3m", "share_of_atoms": 0.433, "formation_energy_eV_per_atom": -0.304, "structure_is_from": "the Materials Project"}, {"formula": "Zr4Co2In5", "space_group": "P2/m", "share_of_atoms": 0.092, "formation_energy_eV_per_atom": -0.404, "structure_is_from": "the Materials Project"}], "energy_above_that_mixture_meV_per_atom": 17}, "structure": {"cell": {"a": 13.278}, "sites": [["Zr", "4a", 0, 0, 0], ["Zr", "32f", 0.3789, 0.3789, 0.3789], ["Co", "4b", 0.5, 0.5, 0.5], ["Co", "24e", 0.2776, 0, 0], ["In", "8c", 0.25, 0.25, 0.25], ["In", "48h", 0, 0.1707, 0.1707]], "relaxed_in": "r²SCAN", "before_relaxation": {"source": "a calculated one from the Materials Project", "space_group": "Fm-3m", "cell": {"a": 13.285}, "sites": [["Zr", "4a", 0, 0, 0], ["Zr", "32f", 0.3791, 0.3791, 0.3791], ["Co", "4b", 0.5, 0.5, 0.5], ["Co", "24e", 0.278, 0, 0], ["In", "8c", 0.25, 0.25, 0.25], ["In", "48h", 0, 0.1707, 0.1707]]}}, "notes_on_the_results": {"notes": ["The relaxed crystal is itself among the listed phases, one from the Materials Project, and the Materials Project or the COD lists a sample in its space group."]}, "run_times": {"relaxation_and_ground_state": ["The learned potential PET-OMat, first guess at the structure, which DFT may not use (30 atoms): 14 s on 4 vCPUs (Intel Xeon).", "r²SCAN single point (30 atoms, 16 k-points, spin-polarised): 61 s on 4 vCPUs (AMD EPYC).", "r²SCAN single point, 21 runs: from 10 s (30 atoms, 5×5×5 k-mesh, light settings) to 2.9 min (60 atoms, 108 k-points, spin-polarised) on 16 vCPUs (AMD EPYC), summing to 29 min.", "r²SCAN relaxation (30 atoms, 4×4×4 k-mesh, spin-polarised, 5 steps): 63 s on 16 vCPUs (AMD EPYC).", "r²SCAN single point with band energies (30 atoms, 6×6×6 k-mesh, bands at 32 k-points, spin-polarised): 68 s on 16 vCPUs (AMD EPYC).", "Together these used 8.5 vCPU-hours."]}}